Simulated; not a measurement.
{"formula": "CdCo(AsO4)(OH)", "space_group": "Pnma", "property": "relaxed structure and formation energy", "method": {"name": "r²SCAN+U (U = 2.3 eV on Co)", "program": "dft", "known_error": "On oxides and halides with a U in our tests, it missed measured formation enthalpies by 0.03 eV per atom and volumes by 1% on average. Its competing phases and elements may have used any of our builds. Put on one zero, their energies agreed within 0.13 meV per atom in nine of ten, but about one magnetic run in fifty ended in another state."}, "notes": ["A learned potential took the relaxation's first steps, and DFT finished it. No distortion of lower symmetry was looked for, except any that an order of spins or orbitals brings, so the crystal may be unstable against one.", "The hull is built from a list of measured and predicted phases of these elements, in the same method. Most of those were relaxed by a learned potential and then loosely by DFT, which in a few left the potential's cell as it was.", "The energies of the metals with a U, and of O₂, F₂ and Cl₂, each have a shift that is fitted to measured formation enthalpies.", "A label such as O1 counts that element's sites, in the structure's order.", "Our list of phases has no other structure of this formula, so none was compared.", "In our tests on oxides, the gap in r²SCAN with a U missed measured ones by 0.5 eV on average, and was about as often too wide as too narrow.", "r²SCAN+U can choose the wrong magnetic order, or give one to a crystal that really has none."], "caution": "Some of these results are doubtful; see the notes after them.", "structure": {"cell": {"a": 7.581, "b": 6.078, "c": 8.724}, "sites": [["Cd", "4c", 0.1335, 0.25, 0.3257], ["Co", "4a", 0, 0, 0], ["H", "4c", 0.2634, 0.25, 0.0359], ["As", "4c", 0.1301, 0.25, 0.6729], ["O", "4c", 0.1437, 0.25, 0.0781], ["O", "4c", 0.314, 0.25, 0.5582], ["O", "4c", 0.469, 0.25, 0.9607], ["O", "8d", 0.1217, 0.0163, 0.7797]], "relaxed_in": "r²SCAN+U (U = 2.3 eV on Co)", "before_relaxation": {"source": "a calculated one from the Materials Project", "space_group": "Pnma", "cell": {"a": 7.661, "b": 6.231, "c": 8.823}, "sites": [["Cd", "4c", 0.1309, 0.25, 0.3267], ["Co", "4a", 0, 0, 0], ["H", "4c", 0.2595, 0.25, 0.0399], ["As", "4c", 0.1293, 0.25, 0.6733], ["O", "4c", 0.1383, 0.25, 0.0801], ["O", "4c", 0.3149, 0.25, 0.5571], ["O", "4c", 0.4666, 0.25, 0.9619], ["O", "8d", 0.1207, 0.0178, 0.7815]]}}, "values": {"formation_energy_eV_per_atom": -1.437, "energy_above_hull_meV_per_atom": 0, "band_gap_eV": 1.74, "gap_is_direct": true, "least_direct_gap_eV": 1.74, "density_g_per_cm3": 5.41, "volume_Å3_per_atom": 11.17, "magnetic_order": "antiferromagnetic", "kind_of_order_is_decided_in_this_method": true, "net_moment_μB_per_formula_unit": 0.0, "dimensions_of_bonding": 3, "is_polar": false, "nearest_neighbours_Å": {"H–O": 0.98, "As–O": 1.69, "Co–O": 1.99, "Cd–O": 2.16}, "neighbours": {"Cd": "7 O at 2.16 to 2.68 Å", "Co": "6 O (2 at 1.99 and 4 at 2.13 Å) [CoO₆ octahedron, angles 84 to 96°]", "H": "1 O at 0.98 Å, facing 1 O at 1.69 Å (O–H···O 179°)", "As": "4 O (1 at 1.69, 2 at 1.70 and 1 at 1.72 Å) [AsO₄ tetrahedron, angles 101 to 113°]", "O1": "1 H at 0.98 Å, 2 Co at 1.99 Å and 1 Cd at 2.16 Å", "O2": "1 As at 1.72 Å, 2 Co at 2.13 Å and 1 Cd at 2.45 Å", "O3": "1 As at 1.69 Å and 1 Cd at 2.24 Å (As–O–Cd 100°)", "O4": "1 As at 1.70 Å, 1 Co at 2.13 Å (As–O–Co 123°) and 2 Cd at 2.50 and 2.68 Å"}, "shortest_distances_of_other_pairs_Å": {"Co–Co": 3.04, "Cd–Co": 3.38}, "lowest_mixture_of_other_formulas": [{"formula": "Cd2(AsO4)(OH)", "space_group": "Pnnm", "share_of_atoms": 0.5, "formation_energy_eV_per_atom": -1.448, "structure_is_by_analogy": true}, {"formula": "Co2(AsO4)(OH)", "space_group": "Pnnm", "share_of_atoms": 0.5, "formation_energy_eV_per_atom": -1.389, "structure_is_from": "the Materials Project"}], "energy_above_that_mixture_meV_per_atom": -18}, "notes_on_the_results": {"notes": ["Through its 7 O, Cd shares edges with 2 Cd, 4 Co and 1 As, and corners with 4 As. Through its 6 O, Co shares edges with 4 Cd and 2 Co, and corners with 4 As. Through its 4 O, As shares an edge with 1 Cd, and corners with 4 Cd and 4 Co.", "The formation energy is relative to hcp Cd, Co's fitted energy, H₂ molecules, black As (not its usual form) and O₂'s fitted energy.", "The relaxed crystal is itself among the listed phases, one from the Materials Project, and the Materials Project or the COD lists a sample in its space group.", "Occupations of the d shells' natural orbitals, out of 1 for each spin, with U = 2.3 eV on Co: Co, majority 1.00 × 3, 0.99 × 2 and minority 0.99 × 2, 0.14, 0.09, 0.04.", "The electrons with a U may settle in several states, and this is the lowest that a search found in this cell.", "The band gap is direct, at Γ. The valence bands are as high at the zone-boundary point k = (0.5, 0, 0.5), to within 0.01 eV. Here k is in the reciprocal axes of the conventional cell."]}, "run_times": {"relaxation_and_ground_state": ["The learned potential PET-OMat, first guess at the structure, which DFT may not use (36 atoms): 12 s on 4 vCPUs (AMD EPYC).", "r²SCAN+U single point, 5 runs (36 atoms, 24 k-points): from 13 s (light settings) to 50 s (spin-polarised) on 4 vCPUs (AMD EPYC), summing to 2.9 min.", "r²SCAN+U single point, 18 runs (spin-polarised): from 11 s (36 atoms, 3×3×3 k-mesh, light settings) to 2.0 min (36 atoms, 120 k-points) on 16 vCPUs (AMD EPYC), summing to 9.6 min.", "r²SCAN+U search for the lowest filling of the orbitals, 2 runs (36 atoms, 8 k-points, spin-polarised, light settings): 69 s to 9.4 min each on 4 vCPUs (AMD EPYC).", "r²SCAN+U relaxation (36 atoms, 24 k-points, spin-polarised, 6 steps): 37 s on 16 vCPUs (AMD EPYC).", "r²SCAN+U single point with band energies, 2 runs (36 atoms, 120 k-points, spin-polarised): 53 s (bands at 15 k-points) and 63 s (bands at 73 k-points) on 16 vCPUs (AMD EPYC).", "Together these used 4.1 vCPU-hours."]}}